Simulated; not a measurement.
{"material": "amorphous SiO₂/largely crystalline HfO₂ with an oxide layer of 75% In and 25% Ho", "family": "dipole layers between amorphous silica and largely crystalline hafnia", "design": {"dopant": "Ho", "codopant": "In", "share": 75}, "added_cations_1e14_per_cm2": {"Ho": 1.81, "In": 5.44}, "method": "Learned potentials made this structure. NEP89 quenched the two films, and PET-MAD relaxed them, and then, with every mass set to 25 u, melted the middle of the stack at 5000 K, held it at 3200 K for 4.5 ps, cooled it to 1400 K in 9 ps and then to 100 K, and relaxed it. r²SCAN in our DFT code at 500 eV (PAW, Γ point, dipole correction) then relaxed it for up to 12 steps, towards 0.12 eV/Å. Atoms tagged 0 stayed where the potentials put them, and those tagged 2 moved as one body. The undoped stacks' and crystalline oxides' values were calculated beforehand in our DFT code, with the same PAW files. A threshold shift is the vacuum step of a blank, which is the same stack with a layer of HfO₂, less this stack's. The learned potential is poor for open 4f shells, so it melted Y in place of Ho, and only the DFT relaxation tells the two apart. There Ho is trivalent, with its 4f electrons held in the core, so their levels are left out of the gap.", "check_against_measurements": "This method missed its check: for six elements, differences between mean shifts were 0.32 V off, where 0.25 was allowed and predicting no change gives 0.44. That supports a large change's direction, and not its size. The other quantities are unchecked. No measured shift was compared for Ho. No measured shift was compared for In.", "limits": "There is no silicon channel, gate metal or fixed charge, and the layer was put at the interface by hand. The potentials have no explicit long-range electrostatics. PET-MAD's energies favour large dipoles more than r²SCAN's do, so it probably exaggerates differences between layers. The slab's free faces can set its gap. The melt's height is fixed by an assumed volume for each oxide, which the added thickness mostly repeats.", "note": "This is one small glass. Its step scatters from glass to glass by 0.6 to 1.2 V, depending on the layer, so only the mean of many is a prediction. A state's shares are as our DFT code divides it among the atoms, and another division would give other shares.", "caution": "Some of these results are doubtful; see the notes after them.", "zero_of_the_shifts": "The blank only adds HfO₂ to HfO₂, which should shift nothing, yet its vacuum step lies 0.26 ± 0.05 V from that of the stack with no layer, for an unknown cause. So the zero of these shifts is unsure by about that much, and those from the blank were mostly more negative than the measured ones. This layer's mean shift is negative from the blank and positive from the stack with no layer, so the calculation doesn't show which way it moves a threshold.", "threshold_shift_of_all_cells_V": {"mean": -0.193, "standard_error": 0.067, "cells": 126, "mean_from_the_stack_with_no_layer": 0.059}, "r2SCAN": {"vacuum_step_hafnia_less_silica_eV": -0.38, "slab_gap_eV": 1.933, "highest_filled_state_shares": {"Si": 0.0, "O": 0.95, "Hf": 0.04, "In": 0.0, "Ho": 0.0}, "lowest_empty_state_shares": {"Si": 0.03, "O": 0.51, "Hf": 0.02, "In": 0.43, "Ho": 0.01}, "threshold_shift_V": -1.128, "largest_force_left_eV_per_angstrom": 0.109, "dopants": {"Ho": {"effective_coordination_number": 3.78, "oxygen_bond_angstrom": 2.142, "share_of_its_oxygens_on_Si": 1.0, "share_of_its_oxygens_on_Hf": 0.11}, "In": {"effective_coordination_number": 4.6, "oxygen_bond_angstrom": 2.135, "share_of_its_oxygens_on_Si": 0.45, "share_of_its_oxygens_on_Hf": 0.73}}, "Si_O_Si_bridges": 38, "oxygens_on_one_Si": 20, "O_O_bonds": 0}, "structure_from_the_learned_potentials": {"cell_angstrom": [10.5, 10.5, 29.0], "elements": "Si O O O O O O Si O Si O O Si O Si Si O O O O O O O Si O Si Si Si O Si O O Si O Si O O O Si Si O O O O O O Si Si O O O O O O Si Si O O O O O Si Si O O O O Si O Si O Si O Hf Hf O Hf Hf Hf O O Hf Hf O O Hf Hf O Hf O O O O O O O Hf O Hf Hf O O O Hf O O O O O O Hf O O Hf O O O Hf O O O Hf O O O Hf O Hf O O O O O O O Hf Hf O Hf Hf O O O O In O In O In O O O In O O Ho Ho O O O O O In In", "tags": "00010101010100010110011010101001110000010110100111100011001011001011111012222121222122121121212221111221221122111111122222211221112121211221211111111111111111111111", "positions_angstrom": [[4.192, 7.309, 6.241], [10.113, 2.678, 6.917], [5.676, 0.878, 5.119], [4.558, 7.03, 12.406], [7.445, 2.252, 6.624], [2.455, 7.207, 18.289], [2.158, 2.069, 6.395], [5.322, 7.02, 13.806], [2.629, 6.923, 6.013], [2.688, 10.071, 13.195], [1.363, 6.406, 8.341], [2.409, 7.108, 10.688], [7.486, 5.762, 8.575], [6.693, 7.176, 8.462], [5.198, 10.013, 5.938], [8.286, 0.286, 9.824], [8.448, 8.192, 6.374], [7.976, 5.216, 10.013], [8.873, 5.786, 12.335], [10.499, 6.681, 5.974], [5.989, 3.708, 5.251], [3.104, 4.95, 11.999], [0.918, 8.94, 9.708], [3.377, 1.341, 7.191], [2.704, 4.617, 17.907], [1.363, 6.176, 6.713], [2.355, 8.154, 15.461], [5.959, 2.256, 6.001], [10.325, 4.287, 15.725], [1.162, 3.162, 7.077], [6.44, 9.789, 6.959], [10.449, 4.218, 10.914], [1.107, 7.281, 9.734], [9.406, 10.341, 10.942], [8.837, 1.728, 7.221], [5.156, 6.067, 5.881], [8.263, 9.516, 8.777], [6.666, 4.734, 7.621], [5.213, 7.354, 9.079], [8.202, 7.014, 13.116], [4.788, 8.552, 5.334], [10.428, 2.753, 13.5], [4.716, 6.1, 9.993], [4.737, 2.256, 7.101], [6.871, 0.444, 10.738], [1.644, 3.34, 8.632], [6.424, 5.077, 6.027], [0.477, 2.977, 14.955], [8.223, 5.887, 16.248], [2.816, 2.298, 10.919], [6.83, 6.382, 13.824], [8.926, 6.031, 7.892], [8.643, 1.626, 8.829], [3.774, 10.405, 6.607], [8.979, 4.477, 16.566], [9.409, 5.421, 10.849], [4.245, 7.67, 7.838], [7.83, 5.786, 5.526], [5.086, 8.752, 9.916], [1.404, 4.589, 6.39], [7.052, 0.36, 14.714], [0.523, 10.185, 10.704], [8.938, 6.659, 6.381], [8.978, 0.225, 6.609], [1.496, 10.166, 12.021], [2.813, 1.052, 8.688], [10.21, 6.762, 10.343], [1.936, 2.081, 9.621], [0.693, 1.126, 9.949], [3.667, 6.236, 11.28], [4.629, 6.188, 15.043], [8.029, 9.513, 7.167], [9.294, 7.478, 14.228], [9.466, 1.527, 23.455], [4.218, 9.361, 22.354], [0.719, 7.922, 23.878], [5.967, 1.526, 23.455], [2.969, 4.884, 15.932], [9.466, 6.777, 23.454], [4.27, 9.597, 20.156], [2.468, 8.244, 22.061], [7.716, 9.364, 22.357], [2.467, 6.773, 23.451], [4.169, 4.353, 20.114], [0.714, 5.481, 23.82], [0.717, 4.11, 22.352], [9.627, 5.629, 19.737], [7.712, 5.483, 23.827], [2.312, 0.729, 19.751], [9.576, 9.376, 18.293], [7.718, 2.676, 23.881], [5.928, 1.94, 18.223], [5.967, 2.996, 22.066], [0.165, 1.629, 15.872], [7.718, 7.925, 23.881], [4.216, 7.922, 23.88], [7.716, 4.113, 22.355], [2.037, 3.492, 14.837], [9.517, 7.727, 16.131], [5.868, 0.545, 19.771], [5.744, 9.755, 18.019], [2.467, 2.994, 22.06], [4.215, 2.672, 23.879], [4.11, 8.349, 18.526], [7.712, 0.234, 23.83], [9.455, 0.274, 21.87], [6.132, 4.473, 18.316], [0.705, 6.939, 20.139], [0.719, 2.672, 23.879], [2.462, 0.269, 21.869], [0.796, 8.347, 18.718], [0.948, 8.844, 16.132], [4.271, 6.894, 19.976], [2.44, 5.672, 19.731], [2.821, 1.787, 17.779], [3.669, 8.753, 16.304], [2.013, 6.59, 15.533], [0.718, 9.36, 22.353], [9.466, 8.248, 22.066], [5.962, 0.273, 21.869], [0.714, 0.231, 23.822], [4.217, 4.111, 22.352], [2.464, 5.519, 21.868], [7.562, 9.66, 20.172], [9.239, 4.289, 18.161], [5.967, 6.774, 23.454], [5.961, 5.522, 21.868], [6.011, 5.828, 19.793], [0.555, 1.588, 19.613], [2.312, 9.806, 18.28], [4.217, 0.231, 23.825], [0.772, 4.451, 20.199], [5.968, 8.247, 22.066], [4.125, 1.697, 19.98], [9.455, 5.523, 21.868], [7.623, 2.984, 18.694], [9.422, 0.451, 19.696], [9.467, 2.998, 22.066], [2.467, 1.524, 23.452], [4.238, 3.127, 18.381], [4.217, 5.48, 23.824], [0.717, 9.653, 20.284], [7.77, 4.356, 20.27], [5.755, 7.101, 17.876], [5.868, 9.504, 15.958], [5.555, 8.617, 14.147], [6.136, 5.449, 16.387], [7.824, 8.679, 16.407], [8.5, 1.3, 15.9], [7.743, 8.272, 12.221], [4.128, 10.3, 12.384], [2.539, 0.612, 14.42], [1.956, 0.498, 16.409], [7.678, 1.656, 20.178], [10.06, 6.826, 17.862], [4.555, 0.176, 10.345], [1.508, 3.584, 12.221], [2.533, 8.593, 13.9], [7.82, 6.792, 19.689], [7.858, 3.316, 16.28], [4.655, 3.906, 16.343], [8.662, 1.327, 17.93], [6.693, 9.895, 12.775], [7.572, 8.441, 18.497]]}, "structure_after_r2SCAN": {"cell_angstrom": [10.5, 10.5, 29.0], "elements": "Si O O O O O O Si O Si O O Si O Si Si O O O O O O O Si O Si Si Si O Si O O Si O Si O O O Si Si O O O O O O Si Si O O O O O O Si Si O O O O O Si Si O O O O Si O Si O Si O Hf Hf O Hf Hf Hf O O Hf Hf O O Hf Hf O Hf O O O O O O O Hf O Hf Hf O O O Hf O O O O O O Hf O O Hf O O O Hf O O O Hf O O O Hf O Hf O O O O O O O Hf Hf O Hf Hf O O O O In O In O In O O O In O O Ho Ho O O O O O In In", "tags": "00010101010100010110011010101001110000010110100111100011001011001011111012222121222122121121212221111221221122111111122222211221112121211221211111111111111111111111", "positions_angstrom": [[4.192, 7.309, 6.241], [10.113, 2.678, 6.917], [5.676, 0.878, 5.119], [4.469, 7.134, 12.272], [7.445, 2.252, 6.624], [2.324, 7.422, 18.057], [2.158, 2.069, 6.395], [5.262, 7.182, 13.642], [2.629, 6.923, 6.013], [2.598, 10.2, 13.017], [1.363, 6.406, 8.341], [2.349, 7.153, 10.644], [7.486, 5.762, 8.575], [6.693, 7.176, 8.462], [5.198, 10.013, 5.938], [8.253, 0.305, 9.79], [8.448, 8.192, 6.374], [7.949, 5.188, 10.004], [8.841, 5.768, 12.319], [10.499, 6.681, 5.974], [5.989, 3.708, 5.251], [3.052, 4.98, 11.944], [0.797, 8.92, 9.622], [3.377, 1.341, 7.191], [2.603, 4.837, 17.643], [1.363, 6.176, 6.713], [2.249, 8.317, 15.264], [5.959, 2.256, 6.001], [10.242, 4.496, 15.546], [1.162, 3.162, 7.077], [6.44, 9.789, 6.959], [10.435, 4.211, 10.86], [1.042, 7.282, 9.705], [9.346, 10.389, 10.937], [8.837, 1.728, 7.221], [5.156, 6.067, 5.881], [8.263, 9.516, 8.777], [6.666, 4.734, 7.621], [5.213, 7.354, 9.079], [8.15, 7.061, 12.974], [4.788, 8.552, 5.334], [10.248, 2.87, 13.389], [4.663, 6.092, 9.944], [4.737, 2.256, 7.101], [6.832, 0.477, 10.662], [1.644, 3.34, 8.632], [6.424, 5.077, 6.027], [0.349, 3.154, 14.815], [8.119, 6.103, 16.032], [2.638, 2.265, 10.938], [6.746, 6.482, 13.67], [8.926, 6.031, 7.892], [8.643, 1.626, 8.829], [3.774, 10.405, 6.607], [8.869, 4.695, 16.34], [9.381, 5.396, 10.834], [4.245, 7.67, 7.838], [7.83, 5.786, 5.526], [5.102, 8.754, 9.9], [1.404, 4.589, 6.39], [7.008, 0.546, 14.472], [0.436, 10.188, 10.586], [8.938, 6.659, 6.381], [8.978, 0.225, 6.609], [1.386, 10.236, 11.886], [2.813, 1.052, 8.688], [10.16, 6.745, 10.324], [1.857, 2.05, 9.59], [0.605, 1.067, 9.728], [3.597, 6.265, 11.21], [4.525, 6.414, 14.881], [8.029, 9.513, 7.167], [9.21, 7.664, 14.043], [9.316, 1.764, 23.197], [4.068, 9.597, 22.096], [0.569, 8.158, 23.62], [5.817, 1.762, 23.197], [2.871, 5.053, 15.68], [9.316, 7.013, 23.196], [4.128, 9.83, 19.907], [2.318, 8.48, 21.803], [7.566, 9.6, 22.099], [2.317, 7.01, 23.193], [4.03, 4.581, 19.86], [0.564, 5.717, 23.562], [0.567, 4.346, 22.094], [9.487, 5.853, 19.49], [7.562, 5.72, 23.569], [2.166, 0.957, 19.506], [9.446, 9.565, 17.997], [7.568, 2.912, 23.623], [5.792, 2.156, 17.975], [5.817, 3.232, 21.808], [0.071, 1.822, 15.746], [7.568, 8.161, 23.624], [4.066, 8.158, 23.622], [7.565, 4.35, 22.097], [1.908, 3.647, 14.605], [9.385, 7.963, 15.949], [5.722, 0.776, 19.527], [5.592, 9.982, 17.768], [2.317, 3.23, 21.802], [4.065, 2.909, 23.622], [3.984, 8.559, 18.3], [7.562, 0.47, 23.572], [9.305, 0.511, 21.612], [5.993, 4.685, 18.068], [0.56, 7.172, 19.907], [0.569, 2.908, 23.621], [2.312, 0.506, 21.611], [0.67, 8.559, 18.485], [0.845, 9.023, 15.909], [4.139, 7.124, 19.746], [2.302, 5.887, 19.482], [2.705, 1.994, 17.519], [3.561, 8.957, 16.079], [1.914, 6.756, 15.333], [0.567, 9.596, 22.095], [9.316, 8.484, 21.808], [5.812, 0.509, 21.612], [0.564, 0.467, 23.564], [4.067, 4.347, 22.094], [2.314, 5.756, 21.61], [7.426, 9.886, 19.913], [9.098, 4.491, 17.931], [5.817, 7.01, 23.196], [5.811, 5.759, 21.61], [5.875, 6.046, 19.547], [0.41, 1.811, 19.333], [2.188, 10.015, 18.046], [4.067, 0.467, 23.567], [0.635, 4.68, 19.929], [5.818, 8.483, 21.808], [3.983, 1.93, 19.734], [9.304, 5.76, 21.611], [7.482, 3.195, 18.45], [9.288, 0.666, 19.43], [9.316, 3.234, 21.808], [2.317, 1.761, 23.194], [4.1, 3.335, 18.135], [4.066, 5.716, 23.566], [0.564, 9.89, 20.021], [7.614, 4.582, 20.014], [5.625, 7.311, 17.652], [5.737, 9.723, 15.72], [5.545, 8.781, 13.917], [6.036, 5.632, 16.164], [7.661, 8.876, 16.158], [8.418, 1.523, 15.648], [7.689, 8.245, 11.977], [4.019, 10.401, 12.224], [2.425, 0.778, 14.204], [1.852, 0.662, 16.19], [7.543, 1.88, 19.931], [9.948, 7.015, 17.632], [4.572, 0.179, 10.267], [1.468, 3.599, 12.193], [2.451, 8.726, 13.708], [7.685, 7.015, 19.438], [7.756, 3.533, 16.019], [4.552, 4.077, 16.075], [8.498, 1.517, 17.677], [6.86, 9.955, 12.636], [7.418, 8.664, 18.252]]}, "notes_on_the_results": {"known_limit": "Where our DFT code holds a lanthanide's 4f shell in the core, it uses pslibrary's PAW files with an added f projector. That projector was set by agreement with VASP, so a repeat in VASP isn't wholly independent. "}, "run_times": ["melt and quench of 2 cells with the learned potential PET-MAD, 64 runs (164 atoms): 1,989 to 6,169 s each on 4 vCPUs (AMD EPYC, Intel Xeon).", "r²SCAN relaxation in our DFT code, 128 runs (164 atoms): 141 to 1,187 s each on 16 vCPUs (AMD EPYC, Intel Xeon).", "HSE06 single point in our DFT code, 4 runs (164 atoms): 423 to 1,317 s each on 16 vCPUs (AMD EPYC, Intel Xeon)."]}